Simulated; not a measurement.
{"material": "amorphous Nb₀.₈Si₀.₂O₂.₀₆N₀.₂₃ on GaN", "family": "amorphous insulators on GaN and silicon carbide", "design": {"channel": "GaN", "host": "Nb", "guest": "Si", "share": 0.2, "nitrogen": 0.1}, "what": "one cell of amorphous Nb₀.₈Si₀.₂O₂.₀₆N₀.₂₃", "formula": "Nb25N7O64Si6", "method": "Quenched from the melt with the learned potential PET-MAD, which also gave the vibrations, and relaxed with its cell in r²SCAN (our DFT code). The gap with vibrations is from one snapshot, so its difference from the gap at rest is noisy. A gap is at Γ. It passes over one filled level for every 20 anions, and up to as many empty ones that are spread over fewer than ten atoms. The optical permittivity is from r²SCAN in VASP.", "check_against_measurements": {"summary": "Barriers for holes were compared with 18 photoemission values from three groups, mostly of simple oxides on GaN. A change of insulator within one group's values was 0.63 eV off, against 1.03 eV for predicting no change, but among the metal oxides alone it was hardly better than predicting no change. Barriers for electrons failed the same check (1.6 eV off, no better than no change), and oxynitrides, the interface's own dipole and the other properties are unchecked.", "properties": {"barrier for holes": {"bar": "missed, with an error in a change of 0.63 eV, where 0.5 was allowed and predicting no change gives 1.03", "least_change_taken_as_resolved": "0.65 eV"}}, "failed": {"barrier for electrons": "an error in a change of 1.63 eV, against a bar of 0.50 and 1.60 for predicting no change"}}, "known_limit": "Against 12 measured cases on GaN and SiC, ten of this method's conduction edges were within about 0.8 eV, as often high as low. MgO's was about 3 eV too low, and that of an oxide of Al and Ti 1.5 eV too high. So a change in the barrier for electrons between insulators was no better than predicting none.", "caveats": ["By our own rule, a cell is partly crystallised if its cations' strongest Bragg peak is over half a perfect crystal's. Glassy ones have 0.15 to 0.4 of it, and some lie between.", "The hybrid's gaps of these glasses can miss those of real films by about 2 eV either way. Silica's is 9.9 eV against a measured 8.9 (Afanas'ev and Stesmans, 2000), and MgO's barriers on GaN are 2.3 eV for holes and 0.1 for electrons, against a measured 1.2 and 2.8 (Supardan and colleagues, 2019)."], "quench_ps": 13.8, "partly_crystallised": false, "gap_ev": {"r2scan": 3.094, "hse06": 3.962, "dielectric_dependent_pbe0": 4.973, "dielectric_dependent_pbe0_with_vibrations": 4.648}, "cations": {"Nb": {"anions_around": 5.48, "median_bond_angstrom": 1.969}, "Si": {"anions_around": 4.167, "median_bond_angstrom": 1.633}}, "largest_force_left_ev_angstrom": 0.101, "structure_from_learned_potential": {"lattice_angstrom": [[12.35, 0.0, 0.0], [0.0, 12.35, 0.0], [0.0, 0.0, 12.35]], "sites_fractional": [["Nb", 0.7278, 0.3635, 0.3485], ["O", 0.7292, 0.248, 0.465], ["Nb", 0.3066, 0.8022, 0.8787], ["O", 0.676, 0.3772, 0.0168], ["Si", 0.4572, 0.8036, 0.5316], ["O", 0.2832, 0.2284, 0.8521], ["O", 0.7407, 0.3607, 0.6994], ["Nb", 0.8358, 0.0999, 0.8394], ["O", 0.9197, 0.2574, 0.5957], ["O", 0.9497, 0.9934, 0.8304], ["N", 0.8692, 0.3425, 0.2987], ["Nb", 0.4298, 0.2804, 0.8811], ["O", 0.3865, 0.8086, 0.0978], ["O", 0.147, 0.0925, 0.896], ["O", 0.0614, 0.4323, 0.1971], ["Nb", 0.2489, 0.729, 0.1085], ["Si", 0.6947, 0.9922, 0.6639], ["Nb", 0.0798, 0.2823, 0.5775], ["Nb", 0.5856, 0.947, 0.9099], ["Nb", 0.7143, 0.6801, 0.9137], ["O", 0.7594, 0.2359, 0.8736], ["O", 0.7611, 0.693, 0.563], ["O", 0.006, 0.5084, 0.4577], ["O", 0.3191, 0.051, 0.0223], ["O", 0.362, 0.7197, 0.5589], ["O", 0.5898, 0.2032, 0.6414], ["O", 0.1696, 0.627, 0.57], ["O", 0.8489, 0.7328, 0.9439], ["O", 0.5699, 0.7764, 0.5952], ["Nb", 0.1036, 0.2426, 0.8678], ["O", 0.0941, 0.3121, 0.7377], ["O", 0.3746, 0.5184, 0.4462], ["Nb", 0.5941, 0.6063, 0.201], ["Nb", 0.4344, 0.8032, 0.2508], ["O", 0.0448, 0.7835, 0.8791], ["O", 0.7332, 0.0148, 0.9093], ["O", 0.4197, 0.916, 0.8794], ["Nb", 0.4335, 0.044, 0.1221], ["Nb", 0.9977, 0.6847, 0.9845], ["O", 0.0209, 0.9544, 0.0407], ["Nb", 0.0175, 0.4445, 0.052], ["O", 0.4166, 0.9628, 0.2478], ["N", 0.6198, 0.8085, 0.9238], ["Nb", 0.7662, 0.4892, 0.0809], ["O", 0.5589, 0.9928, 0.0579], ["O", 0.6818, 0.6856, 0.7587], ["N", 0.7519, 0.469, 0.4561], ["O", 0.06, 0.5547, 0.9408], ["Si", 0.6893, 0.7591, 0.6516], ["Nb", 0.0703, 0.9388, 0.9123], ["O", 0.2639, 0.7352, 0.745], ["O", 0.9118, 0.5728, 0.0805], ["N", 0.3552, 0.3867, 0.2589], ["O", 0.5603, 0.5503, 0.5892], ["O", 0.7563, 0.5169, 0.8832], ["Si", 0.2785, 0.6584, 0.6395], ["O", 0.3388, 0.5469, 0.6753], ["O", 0.413, 0.3334, 0.6579], ["O", 0.549, 0.3688, 0.8296], ["Nb", 0.4312, 0.4735, 0.5725], ["Nb", 0.4737, 0.3459, 0.1764], ["O", 0.0866, 0.7234, 0.0984], ["N", 0.7832, 0.0956, 0.6907], ["O", 0.0607, 0.2905, 0.4117], ["O", 0.4325, 0.1577, 0.5235], ["O", 0.1509, 0.1643, 0.5796], ["O", 0.274, 0.7641, 0.2553], ["O", 0.3837, 0.0786, 0.7295], ["Nb", 0.4828, 0.0483, 0.6164], ["O", 0.8917, 0.3748, 0.0359], ["Nb", 0.308, 0.0595, 0.8637], ["Nb", 1.0, 0.4027, 0.3393], ["O", 0.419, 0.3348, 0.0155], ["Nb", 0.6744, 0.5885, 0.4901], ["N", 0.7164, 0.4927, 0.2226], ["Nb", 0.6974, 0.3741, 0.8615], ["O", 0.4703, 0.8115, 0.4034], ["O", 0.2111, 0.849, 0.9901], ["O", 0.4751, 0.1442, 0.9054], ["Si", 0.1345, 0.5244, 0.4941], ["O", 0.5122, 0.4906, 0.1383], ["O", 0.183, 0.5297, 0.3697], ["Si", 0.4934, 0.2647, 0.5763], ["O", 0.5934, 0.3229, 0.2682], ["O", 0.3135, 0.6776, 0.9586], ["O", 0.1697, 0.4134, 0.5552], ["N", 0.674, 0.6195, 0.0569], ["O", 0.4152, 0.9211, 0.5751], ["O", 0.2256, 0.9384, 0.8149], ["O", 0.63, 0.6351, 0.3572], ["Nb", 0.3156, 0.5294, 0.2858], ["O", 0.4574, 0.1824, 0.1645], ["O", 0.5879, 0.9933, 0.748], ["Nb", 0.7675, 0.2432, 0.6104], ["O", 0.4368, 0.6306, 0.2668], ["O", 0.5207, 0.359, 0.492], ["O", 0.6247, 0.0074, 0.5542], ["O", 0.1147, 0.3422, 0.9818], ["O", 0.572, 0.7652, 0.1987], ["O", 0.2556, 0.5781, 0.149], ["O", 0.9625, 0.1979, 0.8774], ["O", 0.7493, 0.874, 0.6741]]}, "structure_after_r2scan": {"lattice_angstrom": [[12.174, -0.195, -0.051], [-0.195, 12.434, 0.213], [-0.051, 0.213, 12.064]], "sites_fractional": [["Nb", 0.7206, 0.3733, 0.3412], ["O", 0.7234, 0.2603, 0.4647], ["Nb", 0.308, 0.8076, 0.8859], ["O", 0.6935, 0.3569, 0.9902], ["Si", 0.4496, 0.7978, 0.5501], ["O", 0.2765, 0.2384, 0.8416], ["O", 0.7123, 0.3927, 0.6636], ["Nb", 0.8405, 0.1053, 0.8196], ["O", 0.9096, 0.285, 0.6038], ["O", 0.9411, 0.9902, 0.8294], ["N", 0.8791, 0.3787, 0.3233], ["Nb", 0.428, 0.2985, 0.8687], ["O", 0.3469, 0.8788, 0.1654], ["O", 0.1422, 0.0954, 0.8856], ["O", 0.08, 0.4051, 0.194], ["Nb", 0.259, 0.7366, 0.1258], ["Si", 0.6963, 0.991, 0.6435], ["Nb", 0.0725, 0.3052, 0.5902], ["Nb", 0.5924, 0.9528, 0.901], ["Nb", 0.7275, 0.6918, 0.9037], ["O", 0.765, 0.2523, 0.8052], ["O", 0.7049, 0.7034, 0.5265], ["O", 0.0354, 0.4638, 0.4978], ["O", 0.3331, 0.0447, 0.0083], ["O", 0.3435, 0.7268, 0.5834], ["O", 0.5822, 0.203, 0.6384], ["O", 0.1661, 0.6071, 0.5902], ["O", 0.866, 0.7238, 0.9522], ["O", 0.5465, 0.7857, 0.6414], ["Nb", 0.1033, 0.2554, 0.8353], ["O", 0.0705, 0.3713, 0.7402], ["O", 0.32, 0.5367, 0.4694], ["Nb", 0.5999, 0.5867, 0.1689], ["Nb", 0.4556, 0.8042, 0.2725], ["O", 0.0545, 0.7847, 0.8882], ["O", 0.7281, 0.0441, 0.9052], ["O", 0.4383, 0.8901, 0.8746], ["Nb", 0.4346, 0.0232, 0.1382], ["Nb", 0.0157, 0.6788, 0.9977], ["O", 0.027, 0.953, 0.0442], ["Nb", 0.0356, 0.4324, 0.0504], ["O", 0.501, 0.9529, 0.2684], ["N", 0.6552, 0.8247, 0.9198], ["Nb", 0.7773, 0.4687, 0.0533], ["O", 0.5509, 0.0027, 0.0459], ["O", 0.7017, 0.6786, 0.7466], ["N", 0.6937, 0.4857, 0.4299], ["O", 0.0913, 0.5607, 0.9549], ["Si", 0.677, 0.7577, 0.6413], ["Nb", 0.0681, 0.9424, 0.9105], ["O", 0.2513, 0.7141, 0.7754], ["O", 0.9241, 0.5575, 0.0743], ["N", 0.3457, 0.3814, 0.272], ["O", 0.5219, 0.567, 0.5632], ["O", 0.7831, 0.5121, 0.8734], ["Si", 0.2707, 0.6472, 0.6648], ["O", 0.3394, 0.5407, 0.7023], ["O", 0.4118, 0.3269, 0.6843], ["O", 0.5494, 0.3992, 0.8309], ["Nb", 0.4087, 0.4716, 0.5811], ["Nb", 0.4543, 0.3294, 0.1811], ["O", 0.0998, 0.7161, 0.1242], ["N", 0.7881, 0.0927, 0.6688], ["O", 0.0649, 0.2697, 0.4302], ["O", 0.4131, 0.1612, 0.5304], ["O", 0.1197, 0.191, 0.6732], ["O", 0.3155, 0.7236, 0.2838], ["O", 0.3803, 0.0558, 0.726], ["Nb", 0.4773, 0.044, 0.6059], ["O", 0.902, 0.3626, 0.0387], ["Nb", 0.3015, 0.0771, 0.8613], ["Nb", 0.0256, 0.3946, 0.3499], ["O", 0.4116, 0.3248, 0.0165], ["Nb", 0.6203, 0.6137, 0.4293], ["N", 0.7139, 0.4776, 0.195], ["Nb", 0.7029, 0.3899, 0.826], ["O", 0.4973, 0.7692, 0.4289], ["O", 0.2176, 0.8454, 0.0063], ["O", 0.4723, 0.1638, 0.8773], ["Si", 0.1714, 0.5097, 0.5001], ["O", 0.4973, 0.477, 0.1334], ["O", 0.1659, 0.5169, 0.3596], ["Si", 0.4772, 0.2643, 0.5873], ["O", 0.5847, 0.3132, 0.2622], ["O", 0.3489, 0.7057, 0.0014], ["O", 0.2114, 0.3941, 0.5621], ["N", 0.6702, 0.6034, 0.0259], ["O", 0.4097, 0.9219, 0.5442], ["O", 0.2282, 0.9366, 0.8268], ["O", 0.6727, 0.6665, 0.2923], ["Nb", 0.326, 0.5278, 0.2934], ["O", 0.4298, 0.1631, 0.1794], ["O", 0.5916, 0.993, 0.7352], ["Nb", 0.7579, 0.257, 0.6139], ["O", 0.4818, 0.5766, 0.3224], ["O", 0.4852, 0.3631, 0.4982], ["O", 0.6177, 0.011, 0.5364], ["O", 0.1185, 0.3373, 0.9664], ["O", 0.5214, 0.7385, 0.1614], ["O", 0.2696, 0.5788, 0.1557], ["O", 0.962, 0.2024, 0.8613], ["O", 0.7463, 0.8719, 0.6525]]}, "run_times": ["r²SCAN and HSE06 on the channel's crystal in our DFT code (4 atoms): 11 s on 16 vCPUs (Intel Xeon).", "melt, quench and vibrations of the glass with PET-MAD, 6 runs (102 atoms): 1,861 to 2,656 s each on 4 vCPUs (AMD EPYC).", "r²SCAN relaxation of the glass in our DFT code, 5 runs (102 atoms): 194 to 635 s each on 16 vCPUs (AMD EPYC).", "levels of the glass in our DFT code, once with HSE06 and twice with dielectric-dependent PBE0, 5 runs (102 atoms): 323 to 523 s each on 16 vCPUs (AMD EPYC).", "r²SCAN relaxation of the glass in our DFT code, with no result: 286 s on 16 vCPUs (AMD EPYC).", "melt and quench of the insulator on the channel with PET-MAD, 10 runs (288 atoms): 863 to 3,225 s each on 16 vCPUs (AMD EPYC, Intel Xeon).", "r²SCAN relaxation of the stack in our DFT code, 10 runs (378 atoms): 411 to 920 s each on 16 vCPUs (AMD EPYC, Intel Xeon)."]}